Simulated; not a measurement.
{"formula": "MgZnGe2O6", "space_group": "C2/c", "property": "electronic permittivity and Born charges", "method": {"name": "HSE06 perturbation theory, with the ions held, on the structure from r²SCAN", "program": "dft", "known_error": "In our tests of HSE06 on 19 crystals without moments, the electronic permittivity was typically 2% from the measured one, and at worst 35% too low."}, "notes": ["The indices and the reflectance, at normal incidence, hold well below the gap and above the vibrations, and the polarisability is by Clausius and Mossotti's relation. A single permittivity is a mean over directions, and the single index and the reflectance follow from the mean electronic permittivity. The principal indices are listed lowest first, and the birefringence is their spread.", "Tensors have x along a and y in the plane of a and b, and a Born tensor is that of the atom at its site's listed position, with a row for each direction of the field. An element's sites are numbered in the structure's order.", "The structure's stability wasn't tested in HSE06.", "The remaining notes are on the crystal's structure and ground state.", "The gap in r²SCAN is typically 20 to 30% too narrow, by our tests."], "values": {"electronic_permittivity": 3.28, "refractive_index": 1.81, "principal_refractive_indices": [1.79, 1.802, 1.838], "birefringence": 0.048, "reflectance_below_the_gap": 0.083, "electronic_polarisability_Å3_per_formula_unit": 11.4, "electronic_permittivity_tensor": [[3.26, 0, 0.04], [0, 3.21, 0], [0.04, 0, 3.36]], "born_charges_e": [{"site": "Mg", "mean": 2.23, "tensor": [[2.22, 0, 0.09], [0, 2.38, 0], [0.11, 0, 2.1]]}, {"site": "Zn", "mean": 2.43, "tensor": [[2.54, 0, -0.03], [0, 2.28, 0], [0.05, 0, 2.48]]}, {"site": "Ge", "mean": 3.27, "tensor": [[3.16, 0.23, 0.02], [-0.3, 3.08, 0.03], [-0.02, -0.11, 3.58]]}, {"site": "O1", "mean": -1.92, "tensor": [[-2.36, 0.06, -0.19], [0.26, -1.74, 0.02], [-0.19, -0.02, -1.65]]}, {"site": "O2", "mean": -1.77, "tensor": [[-1.58, -0.31, -0.24], [-0.28, -1.84, -0.27], [-0.24, -0.17, -1.88]]}, {"site": "O3", "mean": -1.92, "tensor": [[-1.6, -0.13, 0.38], [-0.1, -1.83, -0.49], [0.38, -0.53, -2.34]]}]}, "structure": {"cell": {"a": 9.701, "b": 9.017, "c": 5.175, "beta": 102.51}, "sites": [["Mg", "4e", 0, 0.0931, 0.25], ["Zn", "4e", 0, 0.7343, 0.25], ["Ge", "8f", 0.1998, 0.4067, 0.2802], ["O", "8f", 0.1164, 0.0873, 0.6323], ["O", "8f", 0.1168, 0.2551, 0.1152], ["O", "8f", 0.1401, 0.4327, 0.5823]], "relaxed_in": "r²SCAN", "starting_structure": "a calculated one from the Alexandria database"}, "ground_state": {"method": "r²SCAN", "program": "dft", "energy_above_hull_meV_per_atom": 20, "magnetic_order": "none"}, "run_times": {"this_property": ["HSE06 single point (20 atoms, 12 k-points): 13 s on 16 vCPUs (AMD EPYC).", "HSE06 DFPT permittivity and Born charges with their ground state (20 atoms, 12 k-points, further k-points of its own for the field's response): 2.0 min on 16 vCPUs (AMD EPYC).", "Together these used 35 vCPU-minutes."]}}